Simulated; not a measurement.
{"step": "Ni(PF3)4* → Ni(PF3)3* + PF3*", "face": "NiSi(010)", "about": "Part of a network of reactions for the thermal atomic layer deposition of NiSi on itself. The slab was cut from the crystal at rev-vdW-DF2's lattice (a = 5.156, b = 3.364, c = 5.600 Å), and is 6.7 Å thick, with its lowest 40% of atoms held and Ni and Si outermost. In rev-vdW-DF2 its surface energy is 16% above that of the lowest face that was tried, (111), at chemical potentials midway between those of the film's equilibria with its two neighbouring solids. In rev-vdW-DF2's tests of this slab with Cl, CO and an adatom, a finer k-mesh than the energies' moved an energy of adsorption by up to 0.01 eV (0.9%), a wider cell (where the site was the same) by 0.05 eV (3.9%), and more held layers by 0.03 eV (2.3%), where the percentages are of those energies' mean size. Large adsorbates in the wide cell also shift the top atoms sideways, by up to 0.5 Å, which those tests don't cover. ", "method": "Plane-wave PAW DFT in our DFT code. rev-vdW-DF2 made the structures and vibrations, from starts that learned potentials proposed, and r²SCAN+rVV10, optB88-vdW and RPBE are single points on those structures. optB88-vdW is close kin to rev-vdW-DF2, so their agreement shows little, and RPBE has no dispersion, so it binds large fragments too weakly. A star marks what is adsorbed. Each fragment is alone in its cell on a clean face, where a film that grows is crowded and rough. Energies are electronic, with no zero-point energy unless they say so. The slab is Ni60Si60, with its lowest 48 atoms held, in a cell of 1.73 nm² by 27.5 Å, with a dipole correction. Its k-mesh is 2×2 shifted for structures and 3×3 shifted for energies, which are extrapolated from a Gaussian smearing of 0.2 eV. Each energy had a search for lower electronic states. rev-vdW-DF2's also tested for a magnet, and the other methods have spin only where it found one. Wavenumbers are with the slab held still, so by the reduced mass the stretch of a bond to one of its atoms is too low, by up to about half where that atom is much the lighter. Reactants and products are each at their lowest found, and apart, from runs that aren't among those timed here. For a metal complex that any cycle doses, a whole silane, H2, O2, O3 and N2O, that is only among the forms in which it lands from the gas. Free molecules and solids were relaxed in rev-vdW-DF2 too, in cells and meshes of their own, and each method has one cutoff for them and the slab. Atoms count as bonded within 1.22 times the sum of their covalent radii plus 0.1 Å, and hollows of different stacking aren't told apart.", "search": "The learned potential PET-MAD began 18 scans and 40 guesses with the bonds half made, and refined the lowest, which it also tried at 24 other places. Another learned potential climbed from 32 copies of the lowest tops. DFT tried 4 of the lowest paths, and a lower one may exist. Moves between sites and conformers are taken to be faster than the step. One calculator jumped between all these structures, which is the likely cause of any warning on its trajectory's energy.", "known_errors": ["Against 15 barriers of small molecules on Ru, Rh, Ir and NiAl, derived from measurements (three are those of functionals that match molecular beams, one of them RPBE), the mean absolute error was 0.41 eV (46% of the mean size) in rev-vdW-DF2, 0.50 (55%) in r²SCAN+rVV10, 0.35 (39%) in optB88-vdW and 0.16 (18%) in RPBE. On average rev-vdW-DF2 put the 7 from the gas 0.56 eV (77%) too low, the 5 splittings on the surface 0.29 eV (31%) too low and the 3 recombinations 0.28 eV (22%) too high. In rev-vdW-DF2, 29 differences between them of over 0.2 eV (0.87 on average) were 58% off, and 86% had the right sign. So rev-vdW-DF2 missed our pass mark (0.2 eV and 25%, with differences under 50% off and 85% right in sign). RPBE met it. Trends between faces are barely tested. No measured case had a halogen, a precursor or a large ligand, or was on Mo or a silicide.", "In all 26 whole reactions that were checked against tabulated enthalpies (of metal halides, carbonyls and RuO₄), all four methods put the way from the gaseous precursor to the film too far uphill, by a mean 1.6 to 1.9 eV a molecule (47% to 57% of the mean size). Their spread doesn't show this error, and how it's shared among the steps is unknown.", "A random 162 steps were searched again on PET-MAD alone, about three times as hard and from another seed. In rev-vdW-DF2 its top was over 0.1 eV lower (about 14% of a typical barrier) in 24, and that much higher in 11. Only 10 of the lower ones were converged saddles that lead to the products, and those were at most 0.5 eV lower.", "As a test of the program alone, VASP made r²SCAN+rVV10 single points on the same structures for 1099 steps of smaller fragments without spin. Its barriers differed from our DFT code's by a mean 0.004 eV (0.6% of their mean size), and by at most 0.03."], "outcome": "On the lowest proposed path DFT couldn't converge this step's saddle, so the barrier is only an estimate, which may be too high or too low. The top is no stationary point: DFT relaxed it with its reacting coordinates held where PET-MAD's path was highest, and with springs on any other bond within the adsorbate that was about to part. Its distances from the slab were held too, as a first relaxation slid away from that point or was otherwise unsound. ", "reaction_energy_eV": {"rev-vdW-DF2": -1.52, "r²SCAN+rVV10": -1.76, "optB88-vdW": -1.42, "RPBE": -0.76, "range": "1.00 eV, 73% of their mean size (0.34 eV without RPBE)", "signs": "agree"}, "in_rev-vdW-DF2": {"apart": {"Ni(PF3)4*": "no bond to the slab", "Ni(PF3)3*": "Ni to 2 Ni and 1 Si", "PF3*": "P to 1 Ni"}, "at_the_top": {"bonds_to_the_slab_Å": {"P7–Ni(s)": [2.59]}, "own_bonds_Å": {"Ni1–P3": 2.13, "F2–P3": 1.58, "P3–F4": 1.57, "P3–F5": 1.57, "Ni1–P7": 2.62, "F6–P7": 1.62, "P7–F8": 1.59, "P7–F9": 1.62, "Ni1–P11": 2.09, "F10–P11": 1.59, "P11–F12": 1.58, "P11–F13": 1.6, "Ni1–P15": 2.08, "F14–P15": 1.59, "P15–F16": 1.59, "P15–F17": 1.57}, "bader_charge_e": -0.36, "bader_charges_e": {"Ni1": 0.05, "F2": -0.79, "P3": 2.42, "F4": -0.79, "F5": -0.78, "F6": -0.81, "P7": 2.17, "F8": -0.81, "F9": -0.79, "F10": -0.82, "P11": 2.27, "F12": -0.79, "F13": -0.82, "F14": -0.81, "P15": 2.33, "F16": -0.82, "F17": -0.79}, "work_function_eV": {"clean": 5.02, "with_it": 4.95}, "d_band_centre_of_the_bonded_atoms_when_clean_eV": -1.77, "largest_move_of_a_slab_atom_Å": 0.51, "wavenumbers_cm-1": "107i 8 17 23 30 36 40 47 51 52 63 70 72 82 97 120 125 144 155 163 168 193 197 206 249 273 282 305 323 327 342 354 364 368 380 472 476 478 489 670 702 725 758 771 790 792 793 817 841 849 862"}}, "notes": ["Ni(PF3)4* is taken as it lands from the gas, with no full bond from its Ni to the slab. A form with one may be much lower, and may be the one in which it lands on another face.", "Whatever has over nine atoms other than H is in a wider cell than the rest. Each energy is taken against its own cell's clean slab."], "doubts": ["Some of these results are doubtful; see the notes after them."], "notes_on_the_results": {"doubts": ["Ni(PF3)4* moves distant atoms of the slab by up to 0.44 Å, so its energy may include a change of the face itself.", "Ni(PF3)3* moves distant atoms of the slab by up to 0.45 Å, so its energy may include a change of the face itself.", "The top moves distant atoms of the slab by up to 0.5 Å, so its energy may include a change of the face itself."]}, "run_times": ["a search for a fragment's poses with the learned potential PET-MAD (137 atoms): 2,439 s on 16 vCPUs (Intel Xeon).", "a search for a step's saddles with the learned potential PET-MAD (137 atoms): 4,328 s on 16 vCPUs (AMD EPYC).", "rev-vdW-DF2 search for a saddle and its ends in our DFT code, with the learned potential PET-MAD choosing the steps, 3 runs (137 atoms): 462 to 14,568 s each on 16 vCPUs (AMD EPYC, Intel Xeon).", "rev-vdW-DF2 relaxation of a slab in our DFT code (120 atoms): 128 s on 16 vCPUs (Intel Xeon).", "rev-vdW-DF2 single point on a slab in our DFT code, with a search for lower electronic states, 3 runs (120 to 137 atoms): 47 to 2,034 s each on 16 vCPUs (AMD EPYC, Intel Xeon).", "r²SCAN+rVV10 single point on a slab in our DFT code, with a search for lower electronic states, 2 runs (120 to 137 atoms): 1,125 to 1,171 s each on 16 vCPUs (Intel Xeon).", "optB88-vdW single point on a slab in our DFT code, with a search for lower electronic states, 2 runs (120 to 137 atoms): 124 to 166 s each on 16 vCPUs (AMD EPYC, Intel Xeon).", "RPBE single point on a slab in our DFT code, with a search for lower electronic states, 2 runs (120 to 137 atoms): 61 to 122 s each on 16 vCPUs (AMD EPYC, Intel Xeon).", "searches for saddles and their ends with a learned potential, and not DFT (137 atoms): 48 s on one shared H100.", "rev-vdW-DF2 relaxation of a held top in our DFT code, with the learned potential PET-MAD choosing the steps, 2 runs (137 atoms): 277 to 283 s each on 16 vCPUs (Intel Xeon).", "rev-vdW-DF2 force constants of an adsorbate by finite differences in our DFT code, 3 runs (137 atoms): 882 to 3,228 s each on 16 vCPUs (AMD EPYC, Intel Xeon)."]}